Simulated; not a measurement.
{"formula": "SrTeO4", "space_group": "P2/c", "property": "band gap", "method": {"name": "HSE06, without phonons or spin–orbit coupling, but for the values that name the coupling", "program": "dft", "known_error": "In our tests on 150 semiconductors to which it gave 1 to 4 eV, HSE06 missed the measured gap by 0.3 eV on average, and was up to about 1 eV too narrow in ionic ones."}, "notes": ["The change that spin–orbit coupling makes to the gap is from HSE06 made self-consistent with it."], "structure": {"cell": {"a": 5.471, "b": 6.084, "c": 5.274, "beta": 93.17}, "sites": [["Sr", "2e", 0, 0.1851, 0.25], ["Te", "2f", 0.5, 0.6529, 0.25], ["O", "4g", 0.2623, 0.1499, 0.6396], ["O", "4g", 0.3123, 0.4122, 0.0564]], "relaxed_in": "r²SCAN", "starting_structure": "a guess, made by putting other elements into another crystal's structure, and relaxing or resizing it with learned potentials"}, "values": {"band_gap_eV": 3.74, "gap_type": "direct", "valence_top_at": "Γ", "conduction_bottom_at": "Γ", "least_direct_gap_eV": 3.74, "band_gap_with_spin_orbit_eV": 3.74, "least_direct_gap_with_spin_orbit_eV": 3.74}, "ground_state": {"method": "r²SCAN", "program": "dft", "energy_above_hull_meV_per_atom": 69, "band_gap_eV": 2.63, "band_gap_with_spin_orbit_eV": 2.63, "magnetic_order": "none"}, "notes_on_the_results": {"notes": ["The remaining notes are on the crystal's structure and ground state.", "The crystal lies 69 meV per atom above another structure of this formula, a measured one (COD 2020520) in space group Pbcn."]}, "run_times": {"this_property": ["HSE06 single point with band energies (12 atoms, 54 k-points, bands at 7 k-points): 10 s on 16 vCPUs (AMD EPYC).", "HSE06 single point (12 atoms, 24 k-points): 9 s on 16 vCPUs (AMD EPYC).", "HSE06+SOC single point (12 atoms, 24 k-points): 84 s on 16 vCPUs (Intel Xeon).", "Together these used 27 vCPU-minutes."]}}